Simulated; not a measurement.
{"material": "amorphous Sn₁O₁.₄₅N₀.₃₆ on monolayer MoS₂", "family": "amorphous insulators on monolayer channels", "design": {"channel": "MoS2", "host": "Sn", "guest": null, "share": 0.5, "nitrogen": 0.2}, "method": "Our DFT code. PAW at 500 eV. The learned potential PET-MAD quenches 16 films of the insulator, with some water on their faces, and lays one sheet on each. r²SCAN+rVV10 relaxes these periodic stacks for up to about eight steps. They line up the two sides' potentials in r²SCAN. The insulator's edges are medians over six cells of the glass alone, which PET-MAD quenches and r²SCAN relaxes, from PBE0 with 1/ε∞ of exact exchange in a snapshot of their vibrations. The channel's are HSE06's, with spin–orbit shifts. VASP gives ε∞, the channel's lattice and those shifts.", "check_against_measurements": {"summary": "This method failed its check, against 20 barriers for holes by photoemission on MoS₂ and WS₂ of one or more layers. A change of insulator was 1.31 eV off (root mean square), where 0.5 was allowed and predicting no change gives 1.28. The values were 1.0 eV off, and the worst, one each of TiO₂ and ZnO, 2.5 eV. Three changes of channel on silica were 0.95 eV off, against 0.57. Six conduction edges by internal photoemission were from 0.4 eV too low to 1.4 eV too high. These figures are from before hydrogen was tethered to the anions in the melt. The channel's gap, which the barrier for electrons subtracts, is unchecked, as are the density, the permittivity and the bonds.", "properties": {}}, "no_result": "Only 2 of the 6 cells of the glass could be calculated.", "run_times": ["r²SCAN and HSE06 on the channel in our DFT code, 2 runs (3 to 12 atoms): 8 to 30 s each on 16 vCPUs (AMD EPYC, Intel Xeon).", "melt, quench and vibrations of the glass with PET-MAD, 6 runs (110 atoms): 2,445 to 3,132 s each on 4 vCPUs (AMD EPYC).", "r²SCAN relaxation of the glass in our DFT code, 5 runs (110 atoms): 276 to 1,121 s each on 16 vCPUs (AMD EPYC, Intel Xeon).", "levels of the glass in our DFT code, once with HSE06 and twice with dielectric-dependent PBE0, 2 runs (110 atoms): 325 to 463 s each on 16 vCPUs (AMD EPYC, Intel Xeon).", "r²SCAN relaxation of the glass in our DFT code, with no result: 276 s on 16 vCPUs (Intel Xeon).", "melt and quench of the film with PET-MAD, 16 runs (136 atoms): 928 to 2,143 s each on 4 vCPUs (AMD EPYC, Intel Xeon).", "relaxation of the sheet on the film with PET-MAD and D3, 16 runs (172 atoms): 430 to 738 s each on 4 vCPUs (AMD EPYC).", "r²SCAN+rVV10 relaxation of the stack in our DFT code, 16 runs (172 atoms): 78 to 240 s each on 16 vCPUs (AMD EPYC, Intel Xeon)."]}